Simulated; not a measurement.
{"formula": "C11H8Cl2N2OS", "space_group": "P-1", "property": "effective masses", "method": {"name": "r²SCAN+rVV10 without spin–orbit coupling or phonons, as the bare bands' conductivity masses, averaged over each edge's carriers at 300 K", "program": "The DFT code and BoltzTraP2 26.3.1"}, "notes": ["A carrier's mass is the harmonic mean over directions.", "The distance to the next band is the least at one k-point, among the states within 0.1 eV of the edge.", "A density-of-states mass gives the effective density of states at 300 K, and can lie under the conductivity mass where a band isn't parabolic.", "Values are capped at 50 mₑ. A heavier mass is only rough, and the interpolation's noise can make it far too light.", "Coordinates of k are in the reciprocal axes of the conventional cell.", "The remaining notes are on the crystal's structure and ground state.", "In a crystal of molecules, the gap in r²SCAN+rVV10 was typically 35 to 45% narrower than by G₀W₀ in our tests."], "values": {"electron_mass_mₑ": 8.1, "electron_masses_by_direction_mₑ": {"at 10° from the normal to the bc plane": 4.0, "at 14° from [011]": 14, "at 15° from [01−1]": 20}, "electron_density_of_states_mass_mₑ": 9.2, "effective_density_of_conduction_states_at_300_K_per_cm3": 7e+20, "conduction_bottom_at": "zone-boundary point k = (0.5, 0, 0)", "distance_to_the_next_conduction_band_eV": 0.04, "hole_mass_mₑ": 16, "hole_masses_by_direction_mₑ": {"at 4° from the normal to the bc plane": 6.4, "at 4° from b": 33, "at 3° from the normal to the ab plane": "over 50"}, "hole_density_of_states_mass_mₑ": 9.1, "effective_density_of_valence_states_at_300_K_per_cm3": 6.9e+20, "valence_top_at": "zone-boundary point k = (0.5, 0, 0)", "distance_to_the_next_valence_band_eV": 0.06}, "structure": {"cell": {"a": 5.311, "b": 10.26, "c": 10.568, "alpha": 86.21, "beta": 85.92, "gamma": 87.33}, "sites": [["C", "2i", 0.0123, 0.1907, 0.1057], ["C", "2i", 0.0683, 0.0494, 0.761], ["C", "2i", 0.1028, 0.1808, 0.6941], ["C", "2i", 0.1201, 0.0314, 0.2689], ["C", "2i", 0.1219, 0.7243, 0.2828], ["C", "2i", 0.1668, 0.15, 0.2026], ["C", "2i", 0.1861, 0.8828, 0.9236], ["C", "2i", 0.2219, 0.0026, 0.8572], ["C", "2i", 0.2895, 0.5124, 0.3559], ["C", "2i", 0.3454, 0.6344, 0.675], ["C", "2i", 0.4885, 0.3305, 0.4236], ["H", "2i", 0.0397, 0.3991, 0.572], ["H", "2i", 0.1337, 0.1728, 0.5912], ["H", "2i", 0.1692, 0.6833, 0.7048], ["H", "2i", 0.2704, 0.2244, 0.7254], ["H", "2i", 0.3177, 0.2093, 0.2267], ["H", "2i", 0.3035, 0.8476, 0.9994], ["H", "2i", 0.3732, 0.0628, 0.88], ["H", "2i", 0.4892, 0.755, 0.512], ["O", "2i", 0.3011, 0.7449, 0.2059], ["N", "2i", 0.1057, 0.6105, 0.3568], ["N", "2i", 0.2802, 0.4128, 0.4409], ["S", "2i", 0.4493, 0.4908, 0.7518], ["Cl", "2i", 0.0694, 0.3394, 0.0232], ["Cl", "2i", 0.3026, 0.9853, 0.396]], "relaxed_in": "r²SCAN+rVV10", "starting_structure": "a measured one from the Crystallography Open Database"}, "ground_state": {"method": "r²SCAN+rVV10", "program": "dft", "energy_above_hull_meV_per_atom": 299, "magnetic_order": "none"}, "notes_on_the_results": {"notes": ["Holes, whose edge lies at the zone-boundary point k = (0.5, 0, 0): 6.44 mₑ at 4° from the normal to the bc plane, 33.2 at 4° from b and 310 at 3° from the normal to the ab plane, with a harmonic mean of 15.9. Their density-of-states mass, with all bands and valleys, is 9.14 mₑ. At the edge's own wavevector, the next band lies 0.11 eV lower. Among the states within 0.1 eV of the edge, that vertical distance falls to about 0.06 eV."], "on_the_method": {"known_error": "We have no test on crystals of molecules or on bands as narrow as its electrons' and holes', whose masses depend strongly on the functional, and whose real carriers often hop as small polarons."}}, "run_times": {"this_property": ["r²SCAN+rVV10 single point with band energies, 6 runs (50 atoms, 20 k-points): from 6 s (bands at 1 k-point) to 53 s (bands at 320 k-points) on 16 vCPUs, summing to 3.1 min.", "BoltzTraP2, band interpolation and Boltzmann transport (50 atoms, 8 bands, 446 irreducible k-points): 7 s on 4 vCPUs (AMD EPYC).", "Together these used 51 vCPU-minutes."]}}